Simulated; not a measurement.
{"material": "amorphous Ta₅₂Bi₃₅Ge₁₃ oxide", "nominal_atomic_percent": {"Bi": 11.35, "Ge": 4.21, "O": 67.59, "Ta": 16.86}, "how_its_cells_were_made": "The learned potential PET-MAD-S 1.6 cooled 6 melts of about 99 atoms (starting temperature 4000 to 4500 K) at 88 to 99 K/ps, with its pressure corrected to DFT's, to 45% of their starting temperature, and then to 300 K in a few ps. VASP, in r²SCAN+rVV10 without spin, then relaxed each glass's atoms and volume at 0 K. Springs kept the hot anions from pairing. So fast a quench leaves more disorder than a real glass has, and the composition may really crystallise or unmix.", "cell": "Number 6 of 6. One cell's values scatter about the glass's.", "atoms_in_the_cell": {"Bi": 11, "Ge": 4, "O": 67, "Ta": 17}, "structure": {"method": "A learned potential's quench, last relaxed in r²SCAN+rVV10 by our DFT code.", "cubic_cell_side_angstrom": 11.378, "positions_angstrom": {"Bi": [[7.1, 9.85, 0.27], [2.66, 1.56, 4.88], [0.19, 8.15, 6.67], [8.92, 8.57, 3.13], [6.5, 2.73, 10.3], [4.64, 0.24, 7.96], [8.88, 1.07, 2.0], [2.92, 6.4, 3.94], [2.56, 10.34, 2.78], [7.97, 3.35, 7.2], [10.74, 9.77, 0.08]], "Ge": [[0.04, 4.12, 7.03], [5.57, 0.87, 2.39], [5.97, 5.98, 8.96], [8.65, 8.02, 9.13]], "O": [[9.37, 0.28, 4.15], [8.78, 2.99, 9.47], [2.76, 1.01, 7.21], [7.37, 6.96, 8.59], [10.91, 4.87, 1.39], [4.5, 4.62, 3.76], [1.45, 8.09, 8.81], [4.69, 6.69, 8.01], [8.56, 0.56, 6.64], [0.36, 10.31, 6.79], [10.98, 2.49, 0.01], [9.71, 4.44, 7.01], [5.85, 0.79, 5.98], [6.92, 5.08, 2.73], [7.1, 1.32, 3.5], [1.81, 0.82, 11.12], [3.78, 8.19, 10.76], [10.06, 9.14, 5.34], [7.32, 9.88, 4.71], [10.22, 7.46, 8.57], [8.62, 5.26, 11.34], [5.28, 10.69, 3.24], [8.4, 9.62, 8.34], [4.12, 5.36, 1.4], [11.25, 7.08, 11.04], [4.54, 2.11, 3.17], [11.2, 2.49, 2.72], [2.22, 5.78, 10.13], [0.5, 1.05, 5.68], [5.14, 8.99, 5.72], [4.21, 0.3, 1.23], [6.47, 4.31, 8.6], [2.02, 6.83, 1.3], [11.01, 8.59, 1.89], [8.54, 8.36, 10.83], [10.97, 4.79, 9.7], [0.59, 10.21, 3.74], [10.43, 0.64, 8.53], [6.99, 4.63, 5.74], [4.57, 6.4, 5.45], [8.62, 3.16, 1.12], [6.98, 1.12, 8.81], [2.49, 2.83, 0.81], [3.88, 10.98, 10.1], [2.06, 4.04, 2.99], [2.37, 7.79, 5.84], [9.52, 4.4, 3.57], [4.87, 2.79, 0.68], [3.04, 10.95, 4.73], [1.57, 9.5, 11.35], [6.78, 8.66, 2.17], [6.78, 0.71, 1.06], [1.46, 10.88, 8.97], [0.8, 5.63, 7.55], [6.79, 7.28, 4.32], [0.46, 3.99, 5.3], [0.39, 6.22, 3.45], [11.16, 0.08, 1.31], [8.8, 10.12, 1.53], [5.2, 5.8, 10.52], [8.66, 11.26, 10.55], [9.33, 6.73, 2.05], [4.52, 2.01, 9.56], [3.7, 9.35, 8.02], [4.09, 8.11, 3.25], [1.95, 1.02, 2.75], [0.66, 2.69, 7.82]], "Ta": [[0.06, 4.23, 3.46], [0.82, 1.65, 1.22], [5.73, 8.92, 3.79], [3.49, 6.45, 11.31], [0.11, 6.76, 1.56], [4.03, 7.96, 6.75], [7.41, 0.29, 5.15], [10.87, 10.84, 5.0], [3.61, 1.38, 11.18], [3.79, 3.64, 2.13], [0.54, 6.43, 9.37], [8.61, 4.95, 1.95], [2.56, 9.56, 9.81], [0.82, 0.72, 7.66], [6.07, 5.54, 4.47], [8.64, 0.1, 8.69], [9.78, 3.83, 10.79]]}}, "density": {"method": "The volume that VASP's r²SCAN+rVV10 gave after the learned potential's quench.", "known_error": "It was 4% from the measured density (root mean square) in 45 oxide glasses and dense films.", "g_per_cm3": 7.6}, "thermal_conductivity": {"method": "Calculated by the harmonic theory of Allen and Feldman, in r²SCAN+rVV10 without spin, by our plane-wave PAW DFT code. That relaxed the cell's atoms again at its volume, to 0.003 eV/Å, and found its force constants by perturbation theory, at 500 eV and Γ. They were interpolated to 4×4×4 wavevectors, with the long-ranged forces of the Born charges. A mode's diffusivity sums its couplings to the others by the heat flux, and we gave that sum's delta function a Gaussian's standard deviation of 1 meV, which is four spacings of the lower half of the modes. The modes have Bose–Einstein statistics, and the structure is frozen at every temperature. Anharmonicity, the long free paths of sound waves, any electrons' heat and a film's interfaces are left out.", "known_error": "It usually reads low, and it failed its check on films. For about 55 bulk oxide glasses at room temperature, it gave a median 0.8 of the measured value, and 0.65 to 1.1 for eight in ten. About a quarter of those were measured as diffusivities, which we multiplied by our own heat capacities. For 19 oxide and nitride films the median was 0.8 too, but that range was 0.5 to 1.6, and it predicted the changes between one laboratory's films no better than assuming none. In–Zn and In–Ga–Zn oxides read 0.45 to 0.75, and no oxide of Hf or Zr could be checked. Other temperatures are nearly unchecked, and the cold values can be much lower still, as Si₃N₄'s was at 100 K.", "cautions": ["Some of these results are doubtful; see the notes after them."], "at_300_k_w_per_m_k": 0.625, "along_x_y_and_z_at_300_k_w_per_m_k": [0.666, 0.575, 0.632], "by_temperature_w_per_m_k": {"100 K": 0.33, "150 K": 0.442, "200 K": 0.523, "250 K": 0.582, "300 K": 0.625, "400 K": 0.679, "500 K": 0.71, "600 K": 0.73}, "notes_on_the_results": {"cautions": ["In this cell, some interpolated modes away from Γ are imaginary, and are left out."]}}, "dielectric_response": {"method": "Perturbation theory in r²SCAN+rVV10 by our DFT code, on a shifted 2×2×2 mesh, with the ions' part from the harmonic modes at Γ. One soft mode can dominate that part in a cell.", "known_error": "These weren't themselves checked against measurements. In 356 oxide cells both constants were a median 2% above those of a method in VASP, whose static constant erred by about 25% against measured oxides. That one was 1.6 to 1.8 times too high for five of nine films with much La or Zr, and only 0.4 to 0.6 of the four highest measured constants, those of Nb₂O₅, SrTa₂O₆, LaLuO₃ and a bismuth borate.", "electronic_dielectric_constant": 4.43, "static_dielectric_constant": 25.6, "mean_born_charges_e": {"Bi": 4.37, "Ge": 4.14, "O": -2.5, "Ta": 6.05}}, "run_times": ["r²SCAN+rVV10 relaxation, perturbation theory with a field and Allen–Feldman sums in our DFT code (99 atoms): 671 s on 16 vCPUs (AMD EPYC)."]}